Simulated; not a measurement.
{"formula": "Hg2GeF8", "space_group": "C2/m", "property": "relaxed structure and formation energy", "method": {"name": "r²SCAN", "program": "our DFT code", "known_error": "On oxides and halides in our tests, it missed measured formation enthalpies by 0.07 eV per atom and volumes by 1% on average. Its competing phases and elements may have used any of our builds. Put on one zero, their energies agreed within 0.13 meV per atom in nine of ten, but about one magnetic run in fifty ended in another state."}, "notes": ["A learned potential took the relaxation's first steps, and DFT finished it. No distortion of lower symmetry was looked for, except any that an order of spins or orbitals brings, so the crystal may be unstable against one.", "The values with spin–orbit coupling rest on a further run, with no atom moved. All the others leave it out. In our tests on six compounds, our DFT code and VASP differed by 0.01 eV per atom on average in the coupling's effect on the formation energy.", "The hull is built from a list of measured and predicted phases of these elements, in the same method. Most of those were relaxed by a learned potential and then loosely by DFT, which in a few left the potential's cell as it was.", "A label such as F1 counts that element's sites, in the structure's order.", "Our list of phases has no other structure of this formula, so none was compared.", "The gap of a halide in r²SCAN is typically 25 to 35% too narrow, by our tests.", "With spin–orbit coupling a gap in r²SCAN is usually too narrow, so it needn't be nearer the real one than the gap without."], "structure": {"cell": {"a": 9.287, "b": 7.39, "c": 4.561, "beta": 109.12}, "sites": [["Hg", "4i", 0.3384, 0, 0.6415], ["Ge", "2a", 0, 0, 0], ["F", "4i", 0.1172, 0, 0.7601], ["F", "4i", 0.4071, 0, 0.196], ["F", "8j", 0.1234, 0.1709, 0.2428]], "relaxed_in": "r²SCAN", "before_relaxation": {"source": "a calculated one from the Alexandria database", "space_group": "C2/m", "cell": {"a": 9.414, "b": 7.587, "c": 4.667, "beta": 109.23}, "sites": [["Hg", "4i", 0.3384, 0, 0.6428], ["Ge", "2a", 0, 0, 0], ["F", "4i", 0.1176, 0, 0.7614], ["F", "4i", 0.409, 0, 0.1978], ["F", "8j", 0.1238, 0.1691, 0.2427]]}}, "values": {"formation_energy_eV_per_atom": -2.087, "energy_above_hull_meV_per_atom": 9, "cohesive_energy_eV_per_atom": 3.16, "band_gap_eV": 2.18, "gap_is_direct": false, "least_direct_gap_eV": 2.69, "density_g_per_cm3": 7.03, "volume_Å3_per_atom": 13.44, "magnetic_order": "none", "formation_energy_with_spin_orbit_eV_per_atom": -2.074, "band_gap_with_spin_orbit_eV": 2.05, "least_direct_gap_with_spin_orbit_eV": 2.48, "dimensions_of_bonding": 3, "is_polar": false, "nearest_neighbours_Å": {"Ge–F": 1.78, "Hg–F": 2.23}, "neighbours": {"Hg": "8 F at 2.23 to 2.55 Å [HgF₈ triangular dodecahedron]", "Ge": "6 F (2 at 1.78 and 4 at 1.82 Å) [GeF₆ octahedron]", "F1": "1 Ge at 1.78 Å and 1 Hg at 2.29 Å (Ge–F–Hg 157°)", "F2": "3 Hg (1 at 2.23, 1 at 2.32 and 1 at 2.40 Å)", "F3": "1 Ge at 1.82 Å and 2 Hg at 2.49 and 2.55 Å"}, "shortest_distances_of_other_pairs_Å": {"Hg–Ge": 3.52, "Hg–Hg": 3.64}, "lowest_mixture_of_other_formulas": [{"formula": "HgGeF6", "space_group": "R-3", "share_of_atoms": 0.727, "formation_energy_eV_per_atom": -2.277, "structure_is_by_analogy": true}, {"formula": "HgF2", "space_group": "Fm-3m", "share_of_atoms": 0.273, "formation_energy_eV_per_atom": -1.614, "structure_is_from": "the Materials Project"}], "energy_above_that_mixture_meV_per_atom": 9}, "notes_on_the_results": {"notes": ["Through its 8 F, Hg shares edges with 4 Hg and 1 Ge, and corners with 2 Hg and 3 Ge. Through its 6 F, Ge shares edges with 2 Hg, and corners with 6 Hg.", "The formation energy is relative to solid Hg, diamond Ge and F₂ molecules.", "No moments survive from a start with parallel spins.", "The band gap is indirect, from a point near k = (0.92, 0, −0.33) to Γ. The least direct gap lies at Γ. Here k is in the reciprocal axes of the conventional cell."]}, "run_times": {"relaxation_and_ground_state": ["The learned potential PET-MAD, first guess at the structure, which DFT may not use (11 atoms): 10 s on 4 vCPUs (Intel Xeon).", "Our DFT code, r²SCAN single point, 2 runs (11 atoms): 7 s (45 k-points) and 9 s (60 k-points, spin-polarised) on 4 vCPUs (Intel Xeon).", "Our DFT code, r²SCAN relaxation (11 atoms, 60 k-points, 8 steps): 17 s on 4 vCPUs (Intel Xeon).", "Our DFT code, r²SCAN relaxation (11 atoms, 256 k-points, 2 steps): 9 s on 16 vCPUs (Intel Xeon).", "Our DFT code, r²SCAN single point with band energies, 2 runs (11 atoms, 75 k-points): 17 s (bands at 115 k-points) and 19 s (bands at 15 k-points) on 4 vCPUs (Intel Xeon).", "Our DFT code, r²SCAN+SOC single point with band energies, 2 runs (11 atoms, 45 k-points): 8 s (bands at 13 k-points) and 17 s (with a search for the band edges over many further k-points) on 16 vCPUs (Intel Xeon).", "Together these used 14 vCPU-minutes."]}}